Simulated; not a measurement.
{"formula": "C20H42S2", "space_group": "P-1", "property": "orbital make-up of the electronic states", "method": {"name": "r²SCAN+rVV10, with Löwdin's projections of the states", "program": "our DFT code", "known_error": "In our tests on 61 crystals, our DFT code and VASP agreed within 0.05 eV on a centre and 1 point on a share nine times in ten, but another choice of orbitals often changes a share by 10 to 60% of itself, and typically moves a centre by 0.1 eV, or by 0.3 for an early metal's d and 0.7 for a metal's p."}, "notes": ["Our DFT code projects the states on free atoms' orbitals, made orthogonal by Löwdin's method, and our own script averages over energy, so counts and shares are approximate.", "A shell's centre is the mean energy of the middle 80% of its filled states, over all its element's atoms, and its marks are the means around their 10% and 90% points. Its count includes its share of the bonds, so a formally empty shell has one too.", "Energies are from the valence-band top, and states are counted down to −12 eV, or −17 for C 2p and S 3p. A shell may have gaps between its marks, so its centre is a mean and needn't be a level. Weight in a distant band can pull a mark far out, and the centre too.", "The shares of the highest filled and the lowest empty state are means over any states that are degenerate with them. Those within 0.3 eV can differ, since a flatter band nearby can outweigh that state.", "The rest of the states lies in shells that aren't named, such as most elements' outer s, or in no orbital, as between the atoms.", "The remaining notes are on the crystal's structure and ground state.", "In a crystal of molecules, the gap in r²SCAN+rVV10 was typically 35 to 45% narrower than by G₀W₀ in our tests."], "values": {"filled_shells": {"C 2p": {"electrons_per_atom": 3.2, "centre_eV": null, "lower_mark_eV": null, "upper_mark_eV": -2.3}, "H 1s": {"electrons_per_atom": 0.7, "centre_eV": -4.96, "lower_mark_eV": -9.8, "upper_mark_eV": -2.3}, "S 3p": {"electrons_per_atom": 4.4, "centre_eV": -2.49, "lower_mark_eV": -6.5, "upper_mark_eV": -0.2}}, "shares_within_0.3_eV_of_the_valence_band_top_percent": {"S 3p": 86, "C 2p": 9, "H 1s": 3, "the rest": 2}, "shares_within_0.3_eV_of_the_conduction_band_bottom_percent": {"S 3p": 32, "H 1s": 26, "C 2p": 14, "the rest": 28}, "shares_of_the_highest_filled_state_percent": {"S 3p": 89, "C 2p": 8, "H 1s": 2, "the rest": 1}, "shares_of_the_lowest_empty_state_percent": {"H 1s": 35, "S 3p": 31, "C 2p": 7, "the rest": 27}}, "structure": {"cell": {"a": 3.978, "b": 5.195, "c": 23.574, "alpha": 86.84, "beta": 87, "gamma": 87.79}, "sites": [["C", "2i", 0.0284, 0.4631, 0.1408], ["C", "2i", 0.0458, 0.3716, 0.487], ["C", "2i", 0.08, 0.2811, 0.8338], ["C", "2i", 0.1702, 0.5031, 0.08], ["C", "2i", 0.1954, 0.4002, 0.4263], ["C", "2i", 0.2266, 0.3125, 0.7729], ["C", "2i", 0.2871, 0.1433, 0.4004], ["C", "2i", 0.3225, 0.056, 0.747], ["C", "2i", 0.4364, 0.1719, 0.3396], ["C", "2i", 0.471, 0.0849, 0.6863], ["H", "2i", 0.0197, 0.4108, 0.9479], ["H", "2i", 0.0158, 0.5097, 0.3996], ["H", "2i", 0.0435, 0.4192, 0.7464], ["H", "2i", 0.1373, 0.8432, 0.165], ["H", "2i", 0.1786, 0.7453, 0.5121], ["H", "2i", 0.1852, 0.6646, 0.8582], ["H", "2i", 0.0672, 0.0776, 0.0525], ["H", "2i", 0.0629, 0.0263, 0.4013], ["H", "2i", 0.1001, 0.937, 0.7481], ["H", "2i", 0.2189, 0.363, 0.1668], ["H", "2i", 0.2253, 0.2619, 0.5137], ["H", "2i", 0.2652, 0.1781, 0.8604], ["H", "2i", 0.2563, 0.281, 0.313], ["H", "2i", 0.2904, 0.1937, 0.6597], ["H", "2i", 0.3791, 0.6345, 0.0777], ["H", "2i", 0.4197, 0.5171, 0.4254], ["H", "2i", 0.4482, 0.4323, 0.7716], ["H", "2i", 0.3053, 0.7975, 0.3148], ["H", "2i", 0.3397, 0.7107, 0.6613], ["H", "2i", 0.4669, 0.0338, 0.427], ["H", "2i", 0.5039, 0.9487, 0.7738], ["S", "2i", 0.3504, 0.2128, 0.0487]], "relaxed_in": "r²SCAN+rVV10", "starting_structure": "a measured one from the Crystallography Open Database"}, "ground_state": {"method": "r²SCAN+rVV10", "program": "our DFT code", "energy_above_hull_meV_per_atom": 37, "magnetic_order": "none"}, "notes_on_the_results": {"notes": ["Part of C 2p lies far down, among the s bands, which pull its lower mark down to −10.0 eV, and can pull its centre too, which comes out at −4.86 eV, so neither is given as a value.", "The remaining notes are on the crystal's structure and ground state.", "Its volume ends 10% smaller than in the measured structure from which it began. The calculation leaves out thermal and zero-point expansion."]}, "run_times": {"this_property": ["Our DFT code, r²SCAN+rVV10 single point with density of states (64 atoms, 105 k-points, 462-point k-mesh for the density of states): 1.9 min on 16 vCPUs (AMD EPYC)."]}}